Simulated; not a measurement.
{"formula": "Rb8HBr3Cl4", "space_group": "R-3m", "property": "relaxed structure and formation energy", "method": {"name": "r²SCAN+rVV10", "program": "dft"}, "notes": ["A learned potential took the relaxation's first steps, and DFT finished it. No distortion of lower symmetry was looked for, except any that an order of spins or orbitals brings, so the crystal may be unstable against one.", "The hull is built from a list of measured and predicted phases of these elements, in the same method. Most of those were relaxed by a learned potential and then loosely by DFT, which in a few left the potential's cell as it was.", "A label such as Rb1 counts that element's sites, in the structure's order.", "The formation energy is relative to bcc Rb, H₂ molecules, solid Br₂ and Cl₂ molecules.", "Our list of phases has no other structure of this formula, so none was compared.", "The gap in r²SCAN+rVV10 is typically 20 to 30% too narrow, by our tests."], "caution": "Some of these results are doubtful; see the notes after them.", "values": {"formation_energy_eV_per_atom": -1.901, "energy_above_hull_meV_per_atom": 19, "cohesive_energy_eV_per_atom": 3.07, "band_gap_eV": 3.64, "density_g_per_cm3": 3.04, "volume_Å3_per_atom": 36.4, "magnetic_order": "none", "dimensions_of_bonding": 3, "is_polar": false, "nearest_neighbours_Å": {"Rb–H": 3.25, "Rb–Cl": 3.26, "Rb–Br": 3.37}, "neighbours": {"Rb1": "3 Cl at 3.26 Å and 3 Br at 3.37 Å [RbCl₃Br₃ octahedron]", "Rb2": "1 H at 3.25 Å, 3 Cl (2 at 3.26 and 1 at 3.38 Å) and 2 Br at 3.37 Å [RbHCl₃Br₂ octahedron, uneven bonds]", "H": "6 Rb at 3.25 Å", "Br": "6 Rb at 3.37 Å", "Cl1": "6 Rb at 3.38 Å", "Cl2": "6 Rb at 3.26 Å"}, "lowest_mixture_of_other_formulas": [{"formula": "RbCl", "space_group": "Pm-3m", "share_of_atoms": 0.5, "formation_energy_eV_per_atom": -2.282, "structure_is_from": "the Materials Project"}, {"formula": "RbBr", "space_group": "Pm-3m", "share_of_atoms": 0.375, "formation_energy_eV_per_atom": -1.985, "structure_is_from": "the Materials Project"}, {"formula": "RbH", "space_group": "Fm-3m", "share_of_atoms": 0.125, "formation_energy_eV_per_atom": -0.279, "structure_is_from": "the Materials Project"}], "energy_above_that_mixture_meV_per_atom": 19}, "structure": {"cell": {"a": 9.377, "c": 22.948}, "sites": [["Rb", "6c", 0, 0, 0.2458], ["Rb", "18h", 0.1608, 0.8392, 0.0844], ["H", "3a", 0, 0, 0], ["Br", "9e", 0.5, 0, 0], ["Cl", "3b", 0, 0, 0.5], ["Cl", "9d", 0.5, 0, 0.5]], "relaxed_in": "r²SCAN+rVV10", "before_relaxation": {"source": "a calculated one from the Alexandria database", "space_group": "R-3m", "cell": {"a": 9.588, "c": 23.49}, "sites": [["Rb", "6c", 0, 0, 0.246], ["Rb", "18h", 0.1612, 0.8388, 0.0843], ["H", "3a", 0, 0, 0], ["Br", "9e", 0.5, 0, 0], ["Cl", "3b", 0, 0, 0.5], ["Cl", "9d", 0.5, 0, 0.5]]}}, "notes_on_the_results": {"notes": ["The RbCl in the mixture lies 5 meV per atom below its usual form, which is in space group Fm-3m (COD 9009736).", "The RbBr in the mixture lies 3 meV per atom below its usual form, which is in space group Fm-3m (COD 9009737).", "No moments survive from a start with parallel spins.", "Whether the band gap is direct is left open, since the calculated cell is nearly 4 copies of a smaller one, whose bands it folds together."], "on_the_method": {"known_error": "On compounds with a large volume per atom in our tests, it missed measured formation enthalpies by 0.06 eV per atom and volumes by 1.7% on average. Its competing phases and elements may have used any of our builds. Put on one zero, their energies agreed within 0.13 meV per atom in nine of ten, but about one magnetic run in fifty ended in another state."}}, "run_times": {"relaxation_and_ground_state": ["The learned potential PET-MAD, first guess at the structure, which DFT may not use (16 atoms): 12 s on 4 vCPUs (AMD EPYC).", "r²SCAN+rVV10 single point (16 atoms, 16 k-points, spin-polarised): 11 s on 4 vCPUs (Intel Xeon).", "r²SCAN+rVV10 relaxation, 2 runs (16 atoms): 8 s (16 k-points, 5 steps) and 10 s (4×4×4 k-mesh, 2 steps) on 16 vCPUs (Intel Xeon).", "r²SCAN+rVV10 single point with band energies, 2 runs (16 atoms, 16 k-points): 8 s (bands at 20 k-points) and 12 s (bands at 30 k-points) on 16 vCPUs (Intel Xeon).", "Together these used 12 vCPU-minutes."]}}